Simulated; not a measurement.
{"formula": "Y2CrS4", "space_group": "Pca2_1", "property": "electric field gradients and quadrupole couplings", "method": {"name": "r²SCAN", "program": "dft", "known_error": "In our tests on 74 crystals, none a known magnet or with a U, 83 quadrupole couplings lay typically 10% from the measured ones, but small ones can be far off, and in four salts with nearly degenerate d orbitals Fe's Mössbauer splittings were mostly 1.6 to 3 times too large."}, "notes": ["The gradients are for atoms at rest. Vzz is the tensor's principal value of largest size. A coupling is the size of eQVzz/h, for the isotope's tabulated quadrupole moment Q (Stone, IAEA, INDC(NDS)-0833, 2021). A site's number counts its element's sites in the structure's order.", "The gradients are those of the magnetic state, whose order, uneven filling of the orbitals or slight distortion can give a site a gradient or an asymmetry that the structure's symmetry forbids. Where it makes a site's atoms differ, the largest is given. An NQR line leaves out the hyperfine field of that order, which would split it.", "The remaining notes are on the crystal's structure and ground state.", "r²SCAN can choose the wrong magnetic order, or give one to a crystal that really has none.", "r²SCAN puts the magnetic metals Cr, Fe and Co too low in energy beside many of their compounds, so this crystal's energy above the hull may be too high."], "caution": "Some of these results are doubtful; see the notes after them.", "values": {"sites": {"Y1": {"Vzz_1e21_V_per_m2": -2.05, "asymmetry": 0.84}, "Y2": {"Vzz_1e21_V_per_m2": -2.07, "asymmetry": 0.84}, "Y3": {"Vzz_1e21_V_per_m2": 5.9, "asymmetry": 0.93}, "Y4": {"Vzz_1e21_V_per_m2": -5.61, "asymmetry": 0.99}, "Cr1": {"Vzz_1e21_V_per_m2": 1.92, "asymmetry": 0.57, "isotope": "53Cr", "quadrupole_coupling_size_MHz": 6.98, "highest_NQR_line_MHz": 3.68}, "Cr2": {"Vzz_1e21_V_per_m2": 1.98, "asymmetry": 0.53, "isotope": "53Cr", "quadrupole_coupling_size_MHz": 7.19, "highest_NQR_line_MHz": 3.76}, "S1": {"Vzz_1e21_V_per_m2": -4.47, "asymmetry": 0.72, "Vzz_axis": "towards a neighbouring Y", "isotope": "33S", "quadrupole_coupling_size_MHz": 7.5, "highest_NQR_line_MHz": 4.06}, "S2": {"Vzz_1e21_V_per_m2": -3.76, "asymmetry": 0.84, "Vzz_axis": "towards a neighbouring Y", "isotope": "33S", "quadrupole_coupling_size_MHz": 6.31, "highest_NQR_line_MHz": 3.51}, "S3": {"Vzz_1e21_V_per_m2": -1.72, "asymmetry": 0.97, "Vzz_axis": "towards a neighbouring Y", "isotope": "33S", "quadrupole_coupling_size_MHz": 2.88, "highest_NQR_line_MHz": 1.65}, "S4": {"Vzz_1e21_V_per_m2": -1.9, "asymmetry": 0.79, "Vzz_axis": "at 72° to its shortest bond (to Cr)", "isotope": "33S", "quadrupole_coupling_size_MHz": 3.18, "highest_NQR_line_MHz": 1.75}, "S5": {"Vzz_1e21_V_per_m2": 2.0, "asymmetry": 0.73, "Vzz_axis": "at 21° to its shortest bond (to Cr)", "isotope": "33S", "quadrupole_coupling_size_MHz": 3.36, "highest_NQR_line_MHz": 1.82}, "S6": {"Vzz_1e21_V_per_m2": 3.56, "asymmetry": 0.18, "Vzz_axis": "at 15° to its shortest bond (to Cr)", "isotope": "33S", "quadrupole_coupling_size_MHz": 5.98, "highest_NQR_line_MHz": 3.0}, "S7": {"Vzz_1e21_V_per_m2": 4.79, "asymmetry": 0.31, "Vzz_axis": "towards a neighbouring Cr", "isotope": "33S", "quadrupole_coupling_size_MHz": 8.04, "highest_NQR_line_MHz": 4.09}, "S8": {"Vzz_1e21_V_per_m2": 4.5, "asymmetry": 0.35, "Vzz_axis": "towards a neighbouring Cr", "isotope": "33S", "quadrupole_coupling_size_MHz": 7.56, "highest_NQR_line_MHz": 3.85}}}, "structure": {"cell": {"a": 12.625, "b": 7.542, "c": 12.552}, "sites": [["Y", "4a", 0.1083, 0.112, 0], ["Y", "4a", 0.1277, 0.6136, 0.3606], ["Y", "4a", 0.1359, 0.3628, 0.6917], ["Y", "4a", 0.135, 0.863, 0.6953], ["Cr", "4a", 0.1113, 0.6124, 0.9922], ["Cr", "4a", 0.127, 0.1148, 0.3643], ["S", "4a", 0.0083, 0.1145, 0.8078], ["S", "4a", 0.0265, 0.6129, 0.5548], ["S", "4a", 0.0288, 0.6155, 0.8173], ["S", "4a", 0.0524, 0.1149, 0.5466], ["S", "4a", 0.2086, 0.1115, 0.189], ["S", "4a", 0.2108, 0.6137, 0.1623], ["S", "4a", 0.2251, 0.8505, 0.9157], ["S", "4a", 0.2408, 0.3476, 0.9084]], "relaxed_in": "r²SCAN", "starting_structure": "a calculated one from the Materials Project"}, "ground_state": {"method": "r²SCAN", "program": "dft", "energy_above_hull_meV_per_atom": 28, "magnetic_order": "antiferromagnetic"}, "notes_on_the_results": {"notes": ["By Löwdin's projections, S1's p orbital along the axis of Vzz holds 1.66 electrons, and the two across it 1.59 each on average; S7's p orbital along the axis of Vzz holds 1.57 electrons, and the two across it 1.64 each on average; S8's p orbital along the axis of Vzz holds 1.57 electrons, and the two across it 1.64 each on average. These counts move charge from anions to cations, so they compare only between sites with like neighbours, and to about 0.03 electron. In our tests an imbalance of under 0.2 electron followed the gradient poorly.", "Where the asymmetry is near 1, Vzz's sign and axis say little.", "The remaining notes are on the crystal's structure and ground state.", "Without a U, the gap in r²SCAN of a compound with moments on an open d shell can be several times too narrow."]}, "run_times": {"this_property": ["r²SCAN single point with electric field gradients (56 atoms, 45 k-points, spin-polarised): 4.5 min on 16 vCPUs (AMD EPYC).", "r²SCAN single point (56 atoms, 45 k-points, spin-polarised): 6.6 min on 16 vCPUs (AMD EPYC).", "Together these used 3.0 vCPU-hours."]}}